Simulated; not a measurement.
{"formula": "AgZnF6", "space_group": "P-31c", "property": "effective masses", "method": {"name": "r²SCAN without spin–orbit coupling or phonons, as the bare bands' conductivity masses, averaged over each edge's carriers at 300 K", "program": "The DFT code and BoltzTraP2 26.3.1"}, "notes": ["A carrier's mass is the harmonic mean over directions.", "The distance to the next band is the least at one k-point, among the states within 0.1 eV of the edge.", "The masses are averaged over magnetic domains.", "The moments are held in their order, which a real crystal may have lost at 300 K. Another order, even of nearly the same energy, can halve or double a heavy mass.", "The remaining notes are on the crystal's structure and ground state.", "r²SCAN can choose the wrong magnetic order, or give one to a crystal that really has none."], "caution": "Some of these results are doubtful; see the notes after them.", "values": {"electron_mass_mₑ": 4.6, "electron_masses_by_direction_mₑ": {"in the ab plane": 6.7, "along c": 2.9}, "electron_density_of_states_mass_mₑ": 6.9, "effective_density_of_conduction_states_at_300_K_per_cm3": 4.6e+20, "distance_to_the_next_conduction_band_of_its_spin_eV": 0.0, "hole_mass_mₑ": 2.6, "hole_masses_by_direction_mₑ": {"in the ab plane": 2.8, "along c": 2.4}, "hole_density_of_states_mass_mₑ": 3.3, "effective_density_of_valence_states_at_300_K_per_cm3": 1.5e+20, "distance_to_the_next_valence_band_of_its_spin_eV": 0.03}, "structure": {"cell": {"a": 4.95, "c": 9.388}, "sites": [["Ag", "2b", 0, 0, 0], ["Zn", "2c", "1/3", "2/3", 0.25], ["F", "12i", 0.0171, 0.3345, 0.1249]], "relaxed_in": "r²SCAN", "starting_structure": "a calculated one from the Alexandria database"}, "ground_state": {"method": "r²SCAN", "program": "dft", "energy_above_hull_meV_per_atom": 7, "magnetic_order": "antiferromagnetic"}, "notes_on_the_results": {"notes": ["The gap of these bands, 0.35 eV, is well under HSE06's, 1.56, so their edges may be other states than the real ones, or have other shapes.", "The magnetic cell is twice as large as the crystal's primitive cell. That folds the bands, so the next band can be the same one, brought from another wavevector.", "The remaining notes are on the crystal's structure and ground state.", "In its magnetic order, a distortion strains the crystal by up to 1.2% and shifts atoms by up to 0.09 Å, which is averaged out in the structure that is given.", "Without a U, the gap in r²SCAN of a compound with moments on an open d shell can be several times too narrow."], "on_the_method": {"known_error": "We have no test on magnets or on bands as narrow as its electrons', whose masses depend strongly on the functional, and whose real carriers often hop as small polarons."}}, "run_times": {"this_property": ["r²SCAN single point with band energies, 9 runs (32 atoms, 96 k-points, spin-polarised): from 20 s (bands at 1 k-point) to 1.8 min (bands at 266 k-points) on 16 vCPUs (AMD EPYC), summing to 10 min.", "BoltzTraP2, band interpolation and Boltzmann transport (32 atoms, 14 bands, 561 irreducible k-points): 7 s on 4 vCPUs (Intel Xeon).", "Together these used 2.8 vCPU-hours."]}}